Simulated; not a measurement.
{"material": "amorphous SiO₂/largely crystalline HfO₂ with an oxide layer of 50% Ba and 50% Li", "family": "dipole layers between amorphous silica and largely crystalline hafnia", "design": {"dopant": "Li", "codopant": "Ba", "share": 50}, "added_cations_1e14_per_cm2": {"Ba": 3.63, "Li": 3.63}, "method": "Learned potentials made this structure. NEP89 quenched the two films, and PET-MAD relaxed them, and then, with every mass set to 25 u, melted the middle of the stack at 5000 K, held it at 3200 K for 4.5 ps, cooled it to 1400 K in 9 ps and then to 100 K, and relaxed it. r²SCAN at 500 eV (PAW, Γ point, dipole correction) then relaxed it for up to 12 steps, towards 0.12 eV/Å. Atoms tagged 0 stayed where the potentials put them, and those tagged 2 moved as one body. The undoped stacks' and crystalline oxides' values were calculated beforehand in the DFT code, with the same PAW files. A threshold shift is the vacuum step of a blank, which is the same stack with a layer of HfO₂, less this stack's.", "check_against_measurements": "This method missed its check: for six elements, differences between mean shifts were 0.32 V off, where 0.25 was allowed and predicting no change gives 0.44. That supports a large change's direction, and not its size. The other quantities are unchecked. No measured shift was compared for Ba. No measured shift was compared for Li.", "limits": "There is no silicon channel, gate metal or fixed charge, and the layer was put at the interface by hand. The potentials have no explicit long-range electrostatics. PET-MAD's energies favour large dipoles more than r²SCAN's do, so it probably exaggerates differences between layers. The slab's free faces can set its gap. The melt's height is fixed by an assumed volume for each oxide, which the added thickness mostly repeats.", "note": "This is one small glass. Its step scatters from glass to glass by 0.6 to 1.2 V, depending on the layer, so only the mean of many is a prediction. A state's shares are as the DFT code divides it among the atoms, and another division would give other shares.", "zero_of_the_shifts": "The blank only adds HfO₂ to HfO₂, which should shift nothing, yet its vacuum step lies 0.26 ± 0.05 V from that of the stack with no layer, for an unknown cause. So the zero of these shifts is unsure by about that much, and those from the blank were mostly more negative than the measured ones.", "threshold_shift_of_all_cells_V": {"mean": -1.158, "standard_error": 0.077, "cells": 126, "mean_from_the_stack_with_no_layer": -0.893}, "r2SCAN": {"vacuum_step_hafnia_less_silica_eV": -0.232, "slab_gap_eV": 4.185, "highest_filled_state_shares": {"O": 0.95, "Si": 0.0, "Hf": 0.05, "Ba": 0.0, "Li": 0.0}, "lowest_empty_state_shares": {"O": 0.54, "Si": 0.07, "Hf": 0.12, "Ba": 0.25, "Li": 0.02}, "threshold_shift_V": -1.623, "largest_force_left_eV_per_angstrom": 0.222, "dopants": {"Ba": {"effective_coordination_number": 5.61, "oxygen_bond_angstrom": 2.716, "share_of_its_oxygens_on_Si": 0.55, "share_of_its_oxygens_on_Hf": 0.5}, "Li": {"effective_coordination_number": 3.36, "oxygen_bond_angstrom": 1.942, "share_of_its_oxygens_on_Si": 0.25, "share_of_its_oxygens_on_Hf": 0.75}}, "Si_O_Si_bridges": 44, "oxygens_on_one_Si": 8, "O_O_bonds": 0}, "structure_from_the_learned_potentials": {"cell_angstrom": [10.5, 10.5, 29.0], "elements": "O O O O O O O O O O Si O O Si O Si O Si Si Si O O Si O Si Si O O O O O O O O O Si Si Si Si O O O O Si Si Si Si O O O O O O Si O Si Si Si O Si Si O O O Si O O O O O O O Hf O O Hf O O O Hf Hf O Hf O Hf Hf Hf Hf O Hf O O Hf O O O Hf Hf Hf O O O O O O O O O O O O Hf Hf O Hf Hf O O O Hf O O Hf O O O O O Hf O O O O O O Hf O O Hf O O O O Hf Ba Ba Ba O O O O Li O O Ba Li Li Li", "tags": "00000010100110011001011100111000000101111111001101010010101110101011111111121122221111221121212211222221111222121122121111112121212212212211222211111111111111", "positions_angstrom": [[5.554, 1.892, 6.413], [6.562, 4.452, 5.905], [10.26, 9.547, 7.85], [0.335, 1.472, 8.969], [4.855, 10.169, 7.777], [3.696, 0.195, 5.437], [10.124, 3.633, 11.784], [0.95, 10.071, 5.524], [1.59, 8.163, 12.309], [6.982, 8.707, 7.878], [5.445, 3.518, 6.707], [3.979, 7.142, 13.885], [4.564, 1.185, 11.746], [2.313, 3.588, 6.341], [0.058, 5.784, 8.116], [3.507, 7.49, 9.808], [1.469, 5.364, 12.566], [0.138, 5.9, 6.501], [1.889, 1.726, 8.573], [4.676, 7.544, 12.525], [4.656, 7.613, 8.682], [2.302, 6.691, 9.117], [2.962, 4.493, 15.991], [7.929, 3.811, 10.032], [2.177, 0.62, 5.897], [10.296, 10.442, 9.179], [6.22, 6.946, 12.568], [2.161, 0.246, 12.062], [7.735, 3.376, 12.769], [8.821, 9.131, 5.82], [3.919, 3.954, 6.249], [5.776, 3.847, 8.297], [0.394, 7.495, 6.152], [2.238, 0.575, 7.505], [6.264, 9.827, 5.637], [5.487, 10.295, 11.54], [7.304, 8.705, 6.265], [2.964, 1.507, 11.432], [0.932, 5.911, 9.469], [10.163, 6.98, 13.585], [8.823, 10.454, 9.908], [6.442, 5.911, 10.159], [3.066, 8.984, 10.264], [1.181, 4.034, 11.607], [7.601, 5.665, 6.347], [6.919, 4.729, 9.101], [8.36, 9.755, 11.337], [4.775, 9.172, 12.463], [7.612, 5.646, 7.97], [3.999, 6.834, 11.214], [9.173, 5.46, 5.9], [9.459, 9.8, 12.453], [2.057, 3.175, 7.888], [10.387, 9.056, 6.308], [0.682, 9.615, 10.21], [5.102, 0.3, 6.293], [7.283, 6.721, 11.315], [5.566, 8.991, 8.643], [1.387, 4.46, 10.069], [1.836, 9.366, 11.254], [8.51, 4.05, 11.585], [7.103, 7.134, 5.81], [7.846, 8.196, 10.966], [1.957, 2.213, 5.474], [0.593, 6.842, 12.32], [1.336, 4.87, 5.991], [5.657, 9.678, 10.076], [8.433, 5.69, 11.783], [4.171, 4.281, 14.943], [0.191, 6.662, 10.721], [2.865, 1.591, 9.838], [7.015, 0.096, 11.954], [4.905, 2.873, 18.303], [6.316, 1.398, 18.059], [6.871, 9.293, 18.481], [1.341, 7.174, 22.031], [9.8, 9.21, 18.404], [1.426, 4.402, 19.232], [8.341, 5.809, 23.507], [10.091, 4.51, 23.136], [4.843, 1.925, 22.034], [4.843, 5.806, 23.503], [10.063, 5.415, 19.341], [8.378, 4.285, 19.641], [1.23, 2.838, 17.931], [8.298, 7.968, 17.979], [6.589, 9.758, 23.133], [6.594, 4.513, 23.134], [1.281, 6.842, 19.862], [6.698, 10.467, 16.615], [6.59, 8.286, 21.741], [10.346, 1.418, 17.75], [1.34, 1.924, 22.035], [4.902, 6.843, 19.935], [1.34, 8.614, 23.556], [8.339, 0.556, 23.51], [5.046, 8.146, 18.337], [10.243, 0.363, 19.444], [10.089, 9.76, 23.134], [3.092, 3.035, 21.749], [10.091, 3.036, 21.748], [8.338, 8.615, 23.553], [4.844, 3.366, 23.56], [4.674, 1.802, 19.98], [7.943, 8.725, 16.116], [1.688, 8.849, 16.306], [8.378, 6.87, 19.818], [4.838, 0.556, 23.506], [10.091, 8.285, 21.744], [3.091, 8.287, 21.744], [6.654, 3.907, 17.781], [8.34, 7.174, 22.028], [3.123, 5.652, 19.4], [1.751, 3.36, 16.036], [4.84, 7.174, 22.029], [3.092, 4.51, 23.136], [1.298, 1.734, 19.89], [1.342, 5.805, 23.504], [6.603, 6.669, 17.858], [6.68, 5.352, 19.446], [10.091, 6.711, 17.69], [4.854, 4.379, 19.658], [1.213, 8.13, 18.049], [1.569, 9.708, 19.262], [8.342, 3.367, 23.56], [5.308, 0.608, 15.451], [10.088, 5.757, 21.548], [9.894, 3.931, 17.663], [8.341, 1.923, 22.036], [3.13, 7.207, 18.078], [1.34, 3.363, 23.563], [3.084, 0.508, 21.549], [5.026, 8.652, 16.436], [3.091, 5.759, 21.549], [10.087, 0.507, 21.55], [3.084, 0.543, 19.503], [4.841, 8.614, 23.557], [6.588, 0.508, 21.549], [8.258, 2.546, 17.988], [4.445, 9.705, 19.285], [1.338, 0.555, 23.508], [6.593, 5.758, 21.546], [6.594, 3.036, 21.746], [3.09, 9.761, 23.134], [10.283, 4.98, 15.2], [5.828, 2.484, 13.965], [10.078, 9.555, 14.767], [8.544, 1.508, 19.72], [3.564, 4.478, 17.535], [2.162, 5.826, 15.563], [3.111, 1.789, 17.879], [3.032, 5.558, 13.789], [2.305, 2.892, 12.032], [8.093, 1.395, 16.27], [6.058, 6.584, 15.298], [2.786, 7.568, 15.442], [6.254, 0.266, 19.67], [3.845, 10.007, 15.865]]}, "structure_after_r2SCAN": {"cell_angstrom": [10.5, 10.5, 29.0], "elements": "O O O O O O O O O O Si O O Si O Si O Si Si Si O O Si O Si Si O O O O O O O O O Si Si Si Si O O O O Si Si Si Si O O O O O O Si O Si Si Si O Si Si O O O Si O O O O O O O Hf O O Hf O O O Hf Hf O Hf O Hf Hf Hf Hf O Hf O O Hf O O O Hf Hf Hf O O O O O O O O O O O O Hf Hf O Hf Hf O O O Hf O O Hf O O O O O Hf O O O O O O Hf O O Hf O O O O Hf Ba Ba Ba O O O O Li O O Ba Li Li Li", "tags": "00000010100110011001011100111000000101111111001101010010101110101011111111121122221111221121212211222221111222121122121111112121212212212211222211111111111111", "positions_angstrom": [[5.554, 1.892, 6.413], [6.562, 4.452, 5.905], [10.26, 9.547, 7.85], [0.335, 1.472, 8.969], [4.855, 10.169, 7.777], [3.696, 0.195, 5.437], [10.07, 3.589, 11.85], [0.95, 10.071, 5.524], [1.562, 8.076, 12.358], [6.982, 8.707, 7.878], [5.445, 3.518, 6.707], [4.144, 6.783, 13.821], [4.538, 1.056, 11.783], [2.313, 3.588, 6.341], [0.058, 5.784, 8.116], [3.512, 7.358, 9.778], [1.598, 5.224, 12.448], [0.138, 5.9, 6.501], [1.889, 1.726, 8.573], [4.742, 7.35, 12.468], [4.656, 7.613, 8.682], [2.406, 6.443, 9.059], [3.312, 3.51, 15.657], [7.881, 3.791, 10.073], [2.177, 0.62, 5.897], [10.296, 10.442, 9.179], [6.33, 6.93, 12.458], [2.16, 0.118, 12.041], [7.676, 3.68, 12.879], [8.821, 9.131, 5.82], [3.919, 3.954, 6.249], [5.776, 3.847, 8.297], [0.394, 7.495, 6.152], [2.238, 0.575, 7.505], [6.264, 9.827, 5.637], [5.436, 10.176, 11.582], [7.304, 8.705, 6.265], [2.955, 1.394, 11.445], [0.974, 5.794, 9.443], [10.231, 6.629, 13.552], [8.842, 10.506, 9.944], [6.437, 5.93, 10.106], [2.975, 8.807, 10.247], [1.143, 3.902, 11.566], [7.601, 5.665, 6.347], [6.919, 4.729, 9.101], [8.378, 9.733, 11.341], [4.716, 8.994, 12.458], [7.612, 5.646, 7.97], [4.035, 6.684, 11.162], [9.173, 5.46, 5.9], [9.402, 9.713, 12.525], [2.057, 3.175, 7.888], [10.387, 9.056, 6.308], [0.646, 9.575, 10.212], [5.102, 0.3, 6.293], [7.35, 6.756, 11.184], [5.566, 8.991, 8.643], [1.257, 4.29, 10.011], [1.786, 9.247, 11.256], [8.496, 4.125, 11.604], [7.103, 7.134, 5.81], [7.879, 8.225, 10.814], [1.957, 2.213, 5.474], [0.683, 6.672, 12.308], [1.336, 4.87, 5.991], [5.597, 9.614, 10.098], [8.538, 5.759, 11.587], [4.58, 3.367, 14.67], [0.326, 6.611, 10.688], [2.862, 1.538, 9.842], [6.977, 0.009, 11.948], [5.158, 1.802, 18.002], [6.546, 0.314, 17.71], [7.127, 8.2, 18.244], [1.618, 6.044, 21.725], [10.027, 8.117, 18.249], [1.699, 3.322, 18.884], [8.617, 4.679, 23.2], [10.368, 3.379, 22.829], [5.12, 0.795, 21.728], [5.12, 4.676, 23.197], [10.317, 4.284, 19.061], [8.619, 3.171, 19.316], [1.527, 1.79, 17.551], [8.532, 6.903, 17.727], [6.866, 8.628, 22.827], [6.87, 3.383, 22.828], [1.565, 5.716, 19.58], [6.944, 9.365, 16.308], [6.866, 7.156, 21.435], [10.69, 0.304, 17.387], [1.617, 0.794, 21.729], [5.19, 5.747, 19.605], [1.616, 7.484, 23.25], [8.616, -0.574, 23.204], [5.302, 7.082, 18.024], [10.538, -0.676, 19.142], [10.366, 8.63, 22.828], [3.369, 1.905, 21.443], [10.368, 1.906, 21.441], [8.615, 7.485, 23.247], [5.121, 2.236, 23.254], [4.954, 0.71, 19.666], [8.259, 7.714, 15.877], [1.683, 7.694, 16.091], [8.62, 5.743, 19.526], [5.114, -0.574, 23.2], [10.368, 7.155, 21.438], [3.368, 7.157, 21.438], [6.92, 2.82, 17.426], [8.617, 6.044, 21.722], [3.399, 4.577, 19.078], [2.054, 2.423, 15.688], [5.117, 6.044, 21.723], [3.369, 3.379, 22.83], [1.584, 0.685, 19.572], [1.618, 4.675, 23.198], [6.87, 5.59, 17.504], [6.935, 4.279, 19.124], [10.327, 5.618, 17.454], [5.134, 3.289, 19.362], [1.404, 7.068, 17.874], [1.834, 8.655, 19.015], [8.618, 2.236, 23.254], [5.788, -0.437, 14.948], [10.365, 4.627, 21.242], [10.156, 2.847, 17.341], [8.618, 0.793, 21.729], [3.384, 6.164, 17.764], [1.617, 2.233, 23.257], [3.36, -0.622, 21.243], [5.361, 7.701, 16.149], [3.368, 4.628, 21.243], [10.363, -0.623, 21.244], [3.357, -0.522, 19.19], [5.117, 7.484, 23.251], [6.865, -0.622, 21.243], [8.531, 1.496, 17.694], [4.69, 8.607, 19.006], [1.615, -0.575, 23.202], [6.869, 4.628, 21.24], [6.87, 1.906, 21.44], [3.366, 8.631, 22.828], [10.619, 4.458, 15.057], [6.642, 1.699, 14.152], [10.358, 9.102, 14.818], [8.82, 0.427, 19.387], [3.848, 3.435, 17.234], [2.572, 4.894, 15.28], [3.389, 0.74, 17.555], [3.272, 5.09, 13.565], [2.218, 2.748, 12.019], [8.383, 0.359, 15.958], [6.453, 5.622, 14.835], [3.161, 6.648, 15.588], [6.497, -0.83, 19.364], [4.525, 8.777, 14.818]]}, "run_times": ["melt and quench of 2 cells with the learned potential PET-MAD, 64 runs (158 atoms): 1,966 to 4,964 s each on 4 vCPUs (AMD EPYC, Intel Xeon).", "r²SCAN relaxation, 126 runs (158 atoms): 101 to 1,729 s each on 16 vCPUs (AMD EPYC, Intel Xeon).", "HSE06 single point, 4 runs (158 atoms): 410 to 620 s each on 16 vCPUs (AMD EPYC)."]}